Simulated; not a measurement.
{"formula": "Cu6TaNbTe8", "space_group": "P-4m2", "property": "orbital make-up of the electronic states", "method": {"name": "r²SCAN+rVV10, with Löwdin's projections of the states", "program": "our DFT code", "known_error": "In our tests on 61 crystals, our DFT code and VASP agreed within 0.05 eV on a centre and 1 point on a share nine times in ten, but another choice of orbitals often changes a share by 10 to 60% of itself, and typically moves a centre by 0.1 eV, or by 0.3 for an early metal's d and 0.7 for a metal's p."}, "notes": ["Our DFT code projects the states on free atoms' orbitals, made orthogonal by Löwdin's method, and our own script averages over energy, so counts and shares are approximate.", "A shell's centre is the mean energy of the middle 80% of its filled states, over all its element's atoms, and its marks are the means around their 10% and 90% points. Its count includes its share of the bonds, so a formally empty shell has one too.", "Energies are from the valence-band top, and states are counted down to −12 eV, or −17 for Ta 5d, Nb 4d, Te 5s and Te 5p. A shell may have gaps between its marks, so its centre is a mean and needn't be a level. Weight in a distant band can pull a mark far out, and the centre too.", "The shares of the highest filled and the lowest empty state are means over any states that are degenerate with them. Those within 0.3 eV can differ, since a flatter band nearby can outweigh that state.", "The rest of the states lies in shells that aren't named, such as most elements' outer s, or in no orbital, as between the atoms. Most metals' empty p shells aren't projected on, so their neighbours' counts and shares take in part of that weight.", "These states are calculated without spin–orbit coupling, which would split Ta 5d and Te 5p.", "The remaining notes are on the crystal's structure and ground state.", "r²SCAN+rVV10 puts Cu's and Ag's filled d levels too high, so such a compound's gap is typically 0.6 to 1.1 eV too narrow, and can close."], "values": {"filled_shells": {"Cu 3d": {"electrons_per_atom": 9.8, "centre_eV": -2.57, "lower_mark_eV": -3.7, "upper_mark_eV": -1.4}, "Ta 5d": {"electrons_per_atom": 4.1, "centre_eV": -2.66, "lower_mark_eV": null, "upper_mark_eV": -0.8}, "Nb 4d": {"electrons_per_atom": 4.4, "centre_eV": -2.57, "lower_mark_eV": null, "upper_mark_eV": -0.8}, "Te 5s": {"electrons_per_atom": 1.8, "centre_eV": -11.35, "lower_mark_eV": -12.0, "upper_mark_eV": -7.0}, "Te 5p": {"electrons_per_atom": 4.4, "centre_eV": -2.97, "lower_mark_eV": -4.9, "upper_mark_eV": -0.7}}, "shares_within_0.3_eV_of_the_valence_band_top_percent": {"Te 5p": 68, "Cu 3d": 26, "Ta 5d": 1, "Nb 4d": 1, "the rest": 4}, "shares_within_0.3_eV_of_the_conduction_band_bottom_percent": {"Nb 4d": 34, "Te 5p": 29, "Ta 5d": 16, "Cu 3d": 8, "Te 5s": 2, "the rest": 10}, "shares_of_the_highest_filled_state_percent": {"Te 5p": 71, "Cu 3d": 25, "the rest": 4}, "shares_of_the_lowest_empty_state_percent": {"Nb 4d": 44, "Te 5p": 29, "Cu 3d": 10, "Ta 5d": 8, "Te 5s": 2, "the rest": 8}}, "structure": {"cell": {"a": 8.347, "c": 5.902}, "sites": [["Cu", "1a", 0, 0, 0], ["Cu", "1b", 0.5, 0.5, 0], ["Cu", "4i", 0.2504, 0.2504, 0.5], ["Ta", "1c", 0.5, 0.5, 0.5], ["Nb", "1d", 0, 0, 0.5], ["Te", "4j", 0.2594, 0, 0.2408], ["Te", "4k", 0.2407, 0.5, 0.2405]], "relaxed_in": "r²SCAN+rVV10", "starting_structure": "a calculated one from the Materials Project"}, "ground_state": {"method": "r²SCAN+rVV10", "program": "our DFT code", "energy_above_hull_meV_per_atom": 0, "magnetic_order": "none"}, "notes_on_the_results": {"notes": ["Part of Ta 5d lies far down, among the s bands, which pull its lower mark down to −6.8 eV, so that isn't given as a value.", "Part of Nb 4d lies far down, among the s bands, which pull its lower mark down to −6.6 eV, so that isn't given as a value."]}, "run_times": {"this_property": ["Our DFT code, r²SCAN+rVV10 single point with density of states (16 atoms, 45 k-points, 490-point k-mesh for the density of states): 63 s on 16 vCPUs (AMD EPYC)."]}}